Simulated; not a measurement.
{"formula": "AgIn3Te4", "space_group": "P-4m2", "property": "phonon spectrum", "method": {"name": "harmonic phonons by finite displacements in r²SCAN+rVV10", "program": "Our DFT code for the forces and phonopy 4.13 for the interpolation, with our own scripts for the force constants and sums", "known_error": "In our tests of r²SCAN, 11 of 136 crystals with a measured structure had an imaginary mode, and in 7 crystals whose lowest mode was at 20i to 73i cm⁻¹, VASP's lay within 9 cm⁻¹ of it."}, "notes": ["The force constants are from frozen waves at 6 distinct wavevectors, on a superlattice that is at least 8 Å across. The softest waves were calculated again with more k-points.", "The band gap in r²SCAN+rVV10 is too small for Born charges, so the LO–TO splitting is left out near Γ, and the top of each band of modes may be too low. So may the highest frequency, and any gap between the bands may be too wide or not be real.", "The zone's boundary is listed only where a wave doubles the cell.", "A negative frequency is an imaginary one.", "The values leave out spin–orbit coupling.", "The remaining notes are on the crystal's structure and ground state.", "r²SCAN+rVV10 puts Cu's and Ag's filled d levels too high, so such a compound's gap is typically 0.6 to 1.1 eV too narrow, and can close.", "With spin–orbit coupling a gap in r²SCAN+rVV10 is usually too narrow, so it needn't be nearer the real one than the gap without."], "caution": "Some of these results are doubtful; see the notes after them.", "values": {"has_imaginary_modes": true, "most_imaginary_frequency_cm-1": -24, "most_imaginary_at": "R", "highest_frequency_cm-1": 189, "optical_frequencies_at_gamma_cm-1": [-8, -8, 26, 26, 29, 29, 61, 74, 74, 76, 95, 127, 132, 133, 133, 146, 146, 156, 156, 176, 188], "frequencies_at_zone_boundary_cm-1": {"R": [-24, 11, 21, 21, 26, 27, 36, 36, 71, 73, 77, 81, 93, 100, 123, 134, 137, 144, 149, 151, 156, 162, 167, 175], "Z": [-21, -21, 18, 18, 26, 26, 29, 29, 32, 39, 74, 74, 94, 98, 130, 131, 133, 133, 146, 146, 156, 156, 186, 187], "X": [-11, 12, 20, 21, 25, 26, 33, 35, 69, 73, 77, 86, 93, 98, 124, 134, 136, 144, 149, 151, 156, 162, 169, 174], "M": [4, 20, 30, 30, 36, 43, 44, 44, 67, 76, 91, 91, 114, 114, 126, 127, 130, 145, 145, 150, 162, 162, 162, 166], "A": [9, 19, 28, 28, 37, 42, 45, 45, 67, 75, 91, 91, 114, 114, 126, 127, 129, 145, 145, 150, 162, 162, 163, 166]}, "dispersion_cm-1": {"(ζ, 0, 0)": {"ζ = 0": [-8, -8, 0, 0, 0, 27, 27, 29, 29, 61, 74, 74, 76, 95, 127, 132, 133, 133, 146, 146, 156, 156, 176, 188], "ζ = 1/8*": [-19, -6, 7, 22, 26, 27, 28, 35, 37, 63, 73, 74, 79, 95, 126, 131, 133, 135, 147, 148, 156, 158, 175, 185], "ζ = 1/4*": [-22, 5, 13, 25, 26, 26, 38, 38, 56, 73, 74, 76, 84, 95, 124, 129, 133, 139, 147, 151, 156, 160, 174, 179], "ζ = 3/8*": [-18, 10, 18, 23, 24, 26, 33, 40, 66, 73, 77, 85, 88, 98, 124, 132, 134, 142, 148, 151, 156, 162, 171, 174], "ζ = 1/2": [-11, 12, 20, 21, 25, 26, 33, 35, 69, 73, 77, 86, 93, 98, 124, 134, 136, 144, 149, 151, 156, 162, 169, 174]}, "(ζ, ζ, 0)": {"ζ = 0": [-8, -8, 0, 0, 0, 27, 27, 29, 29, 61, 74, 74, 76, 95, 127, 132, 133, 133, 146, 146, 156, 156, 176, 188], "ζ = 1/8*": [-22, 10, 16, 24, 32, 34, 36, 37, 39, 64, 72, 76, 80, 95, 124, 129, 134, 137, 148, 148, 156, 159, 174, 182], "ζ = 5/24*": [-25, -7, 18, 26, 39, 41, 47, 48, 55, 72, 75, 80, 80, 96, 123, 127, 134, 141, 149, 150, 157, 162, 171, 175], "ζ = 1/4*": [-25, -9, 17, 26, 41, 43, 50, 52, 62, 76, 77, 81, 85, 98, 122, 126, 134, 143, 149, 150, 158, 163, 170, 172], "ζ = 3/8*": [-14, 15, 19, 24, 39, 44, 48, 54, 68, 76, 87, 88, 103, 108, 125, 125, 131, 147, 148, 148, 161, 162, 165, 167], "ζ = 1/2": [4, 20, 30, 30, 36, 43, 44, 44, 67, 76, 91, 91, 114, 114, 126, 127, 130, 145, 145, 150, 162, 162, 162, 166]}, "(0, 0, ζ)": {"ζ = 0": [-8, -8, 0, 0, 0, 27, 27, 29, 29, 61, 74, 74, 76, 95, 127, 132, 133, 133, 146, 146, 156, 156, 176, 188], "ζ = 1/8*": [-14, -14, 10, 11, 11, 27, 27, 29, 29, 57, 74, 74, 80, 96, 127, 132, 133, 133, 146, 146, 156, 156, 177, 188], "ζ = 1/4*": [-18, -18, 15, 15, 19, 26, 26, 29, 29, 50, 74, 74, 87, 97, 128, 132, 133, 133, 146, 146, 156, 156, 180, 189], "ζ = 3/8*": [-21, -21, 18, 18, 26, 26, 27, 29, 29, 43, 74, 74, 92, 98, 129, 132, 133, 133, 146, 146, 156, 156, 183, 188], "ζ = 1/2": [-21, -21, 18, 18, 26, 26, 29, 29, 32, 39, 74, 74, 94, 98, 130, 131, 133, 133, 146, 146, 156, 156, 186, 187]}}, "density_of_states": {"bin_width_cm-1": 10, "percent_of_modes": [1, 6, 8, 6, 7, 2, 4, 8, 5, 5, 2, 0, 6, 7, 9, 6, 8, 4, 1], "percent_imaginary": 5.0}, "mean_frequency_cm-1": null, "zero_point_energy_meV_per_atom": null, "vibrational_entropy_J_per_K_mol_atoms": null, "isochoric_heat_capacity_J_per_K_mol_atoms": null}, "structure": {"cell": {"a": 4.473, "c": 14.906}, "sites": [["Ag", "1a", 0, 0, 0], ["In", "1d", 0, 0, 0.5], ["In", "2f", 0.5, 0.5, 0.2228], ["Te", "2g", 0, 0.5, 0.1083], ["Te", "2g", 0, 0.5, 0.6628]], "relaxed_in": "r²SCAN+rVV10", "starting_structure": "a calculated one from the Alexandria database"}, "ground_state": {"method": "r²SCAN+rVV10", "program": "our DFT code", "energy_above_hull_meV_per_atom": 134, "magnetic_order": "none"}, "notes_on_the_results": {"notes": ["With so small a gap the electrons are smeared by 0.15 eV, as a metal's are, which can put some of them across it.", "There are imaginary modes at 4 of the 6 wavevectors that were calculated. The lowest calculated mode is 24i cm⁻¹ at R. It has 52% of its kinetic energy on In and 46% on Te. In moves furthest. So the crystal would probably distort at 0 K, unless zero-point motion prevents it. Heat can make such a structure stable, which harmonic phonons can't show.", "The sums over the modes don't count as values, since they need every mode to be real. With every imaginary mode, which is 5.0% of all, taken as a real one of the same size, the sums over the zone give a mean frequency of 92 cm⁻¹, a zero-point energy of 17.1 meV per atom, and at 298 K an entropy of 52.3 and a heat capacity of 24.4 J/(K·mol of atoms).", "The dispersion's lines are in the reciprocal axes of the conventional cell, and run from Γ up to the wave that doubles the primitive cell. A point with * is interpolated, which is least sure for the lowest branches, and can make a real mode imaginary. On a superlattice under 10 Å across, a low mode with * can be off by half or more, as one was in our test of HfVGe. A mode with * that lies below the lowest calculated one may be the interpolation's own error. Without the LO–TO splitting, its longitudinal modes may be too low at ζ = 0, and any interpolated point is less sure."]}, "run_times": {"this_property": ["Our DFT code, r²SCAN+rVV10 single point (8 atoms, 288 k-points): 51 s on 4 vCPUs (Intel Xeon).", "Our DFT code, r²SCAN+rVV10 single point, 75 runs: from 14 s (8 atoms, 288 k-points) to 5.2 min (16 atoms, 400 k-points) on 16 vCPUs, summing to 97 min.", "phonopy, phonon spectrum and thermal properties from given force constants (8 atoms): 2 s on 4 vCPUs (Intel Xeon).", "phonopy, phonon density of states from given force constants (8 atoms): 1 s on 4 vCPUs (Intel Xeon).", "phonopy, phonon dispersion from given force constants (8 atoms): 1 s on 4 vCPUs (AMD EPYC).", "Together these used 26 vCPU-hours."]}}